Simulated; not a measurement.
{"formula": "CaRhAuSi2", "space_group": "I-4m2", "property": "electric field gradients and quadrupole couplings", "method": {"name": "r²SCAN", "program": "dft", "known_error": "These runs use's own PAW data, which differ from the ground state's."}, "notes": ["The gradients are for atoms at rest. Vzz is the tensor's principal value of largest size. A coupling is the size of eQVzz/h, for the isotope's tabulated quadrupole moment Q (Stone, IAEA, INDC(NDS)-0833, 2021).", "Spin–orbit coupling is left out, which can move the gradients at and beside Au. In our tests it moved some heavy elements' by next to nothing, and Bi's in Bi₂Se₃ by over half."], "caution": "Some of these results are doubtful; see the notes after them.", "values": {"sites": {"Ca": {"Vzz_1e21_V_per_m2": -0.4, "asymmetry": 0.0, "isotope": "43Ca", "quadrupole_coupling_size_MHz": 0.397, "highest_NQR_line_MHz": 0.085}, "Rh": {"Vzz_1e21_V_per_m2": -3.32, "asymmetry": 0.0}, "Au": {"Vzz_1e21_V_per_m2": 3.33, "asymmetry": 0.0, "Vzz_axis": "along c", "isotope": "197Au", "quadrupole_coupling_size_MHz": 44.1, "highest_NQR_line_MHz": 22.1}, "Si": {"Vzz_1e21_V_per_m2": -1.44, "asymmetry": 0.38}}}, "structure": {"cell": {"a": 4.189, "c": 10.011}, "sites": [["Ca", "2a", 0, 0, 0], ["Rh", "2c", 0, 0.5, 0.25], ["Au", "2d", 0, 0.5, 0.75], ["Si", "4e", 0, 0, 0.3806]], "relaxed_in": "r²SCAN", "starting_structure": "a calculated one from the Open Quantum Materials Database"}, "ground_state": {"method": "r²SCAN", "program": "dft", "energy_above_hull_meV_per_atom": 100, "magnetic_order": "none"}, "notes_on_the_results": {"notes": ["By Löwdin's projections in the DFT code, Au's d orbitals hold 9.52 electrons, and dxy + dx²−y² − (dxz + dyz)/2 − dz² is −0.01, with z along the axis of Vzz. These counts move charge from anions to cations, so they compare only between sites with like neighbours, and to about 0.03 electron. A positive imbalance makes Vzz more positive, but uneven p orbitals, which aren't counted, often outweigh it.", "The gradient at Au is less sure than the known error says. Those of linear gold(I) were 11 to 38% too small, and those of square-planar gold(III) up to 1.9 mm/s off, most of all where the measured one is near zero.", "At Ca, Rh and Si, a coarser mesh of k-points may change the gradient by up to a quarter, or by 0.04 × 10²¹ V/m² where it is small."]}, "run_times": {"this_property": ["r²SCAN single point with electric field gradients (5 atoms, 4,608 k-points): 72 s on 4 vCPUs (Intel Xeon).", "r²SCAN single point with electric field gradients on a coarser k-mesh as a check (5 atoms, 2,025 k-points): 20 s on 4 vCPUs (Intel Xeon).", "r²SCAN single point (5 atoms, 972 k-points): 12 s on 4 vCPUs (AMD EPYC).", "Together these used 6.9 vCPU-minutes."]}}